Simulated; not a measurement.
{"formula": "CsCuPu2S4", "space_group": "Cmcm", "property": "magnetic ground state among collinear orders", "method": {"name": "r²SCAN", "program": "dft", "known_error": "On compounds of Ce, Yb and the actinides in our tests, it told rightly whether a magnet has a net moment or is an antiferromagnet in 29 of 41, and gave moments to 30 of 43 that have no magnetic order."}, "notes": ["The moments are spins alone, and a site's is that within a sphere whose radius is about 0.4 of its atom's shortest bond.", "A label such as S1 counts that element's sites, in the structure's order.", "The values with spin–orbit coupling rest on a further run, with no atom moved and the spins started along c. All the others leave it out. A small change in an actinide's spin doesn't show that the coupling matters little.", "A partly filled 5f shell has several states in r²SCAN, and a calculation can end in one that is up to 0.1 eV per atom above the lowest, with another gap and another ranking of the magnetic orders.", "The moments on plutonium are the spins alone, without the orbital moment, which opposes the spin and is usually as large or larger. The real moments on plutonium, and their order, may be quite different, or they may vanish. With five 5f electrons plutonium's real moment is about 1 μB at most, and with six it is zero, so a larger spin here doesn't mean a larger real moment.", "r²SCAN puts the filled 5f levels of plutonium too high and the empty ones too low, so the real gap may be much wider than r²SCAN's."], "caution": "Some of these results are doubtful; see the notes after them.", "structure": {"cell": {"a": 4.063, "b": 14.421, "c": 13.909}, "sites": [["Cs", "4c", 0, 0.1049, 0.25], ["Cu", "4c", 0, 0.8318, 0.25], ["Pu", "8f", 0, 0.3676, 0.0584], ["S", "4a", 0, 0, 0], ["S", "4c", 0, 0.4166, 0.25], ["S", "8f", 0, 0.2536, 0.6081]], "relaxed_in": "r²SCAN", "starting_structure": "a calculated one from the Alexandria database"}, "values": {"magnetic_order": "ferromagnetic", "kind_of_order_is_decided_in_this_method": false, "net_moment_μB_per_formula_unit": 10.0, "magnetisation_T": 0.57, "site_moments_μB": {"Cu": -0.05, "Pu": 4.73, "S1": -0.07, "S2": -0.05, "S3": -0.06}, "with_spin_orbit": {"sizes_of_spin_moments_μB": {"Pu": 4.56}, "net_spin_moment_μB_per_formula_unit": 9.72}, "without_it_on_the_same_k_points": {"sizes_of_spin_moments_μB": {"Pu": 4.73}, "net_spin_moment_μB_per_formula_unit": 10.0}, "list_of_orders": [{"order": "parallel spins", "energy_meV_per_magnetic_atom": 0}, {"order": "spins opposed in none of the Pu–Pu pairs at 4.06 Å, none at 4.15 Å, all at 4.27 Å, none at 5.33 Å and none at 5.81 Å", "energy_meV_per_magnetic_atom": 0.1}, {"order": "spins opposed in none of the Pu–Pu pairs at 4.06 Å, all at 4.15 Å, all at 4.27 Å, none at 5.33 Å and all at 5.81 Å", "energy_meV_per_magnetic_atom": 3.5}, {"order": "spins opposed in none of the Pu–Pu pairs at 4.06 Å, all at 4.15 Å, none at 4.27 Å, none at 5.33 Å and all at 5.81 Å", "energy_meV_per_magnetic_atom": 3.6}, {"order": "spins opposed in none of the Pu–Pu pairs at 4.06 Å, all at 4.15 Å, none at 4.27 Å, all at 5.33 Å and all at 5.81 Å", "energy_meV_per_magnetic_atom": 11.6}]}, "ground_state": {"method": "r²SCAN", "program": "dft", "energy_above_hull_meV_per_atom": 0}, "notes_on_the_results": {"notes": ["A run with spin–orbit coupling can settle in several states, so it was started both afresh and from the saved density of a run without the coupling. The start from the density gives the values with the coupling, since it ended 64 meV per Pu atom below the fresh start, which had no gap, or one under 0.05 eV. These starts can't rule out a still lower state. Each run that read the density was on the DFT code, and its time includes a repeat of the run that saved it.", "By their coarse meshes of k-points, the list's energies can be several meV off.", "The magnetic order is undecided, since the lowest states are too close to rank with confidence. One of them has opposed spins and no net moment, and the values are for another. The pairs that S bridges at over 140° are Pu–S–Pu at 5.33 Å (150°) and 5.81 Å (180°).", "This is the lowest state found from 14 collinear starts. The list's distances and energies, per Pu, are from rougher runs with fewer k-points, on the structure relaxed from parallel spins. With the full k-points, and relaxed only where that promised a gain, the best other state lies 0.1 meV per Pu higher. The gap depends on the order: in r²SCAN and on the same k-points, another state, with opposed spins and no net moment, has a gap of 0.54 eV. The list leaves out further states, from +9.2 up."]}}